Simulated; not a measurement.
{"formula": "TaRh6Sn", "space_group": "P4/mmm", "property": "electric field gradients and quadrupole couplings", "method": {"name": "r²SCAN", "program": "dft", "known_error": "In our tests on 74 crystals, 83 quadrupole couplings of various elements lay typically 10% from the measured ones, and within 25% four times in five, though small ones can be far off."}, "notes": ["The gradients are for atoms at rest. Vzz is the tensor's principal value of largest size. A coupling is the size of eQVzz/h, for the isotope's tabulated quadrupole moment Q (Stone, IAEA, INDC(NDS)-0833, 2021). A site's number counts its element's sites in the structure's order.", "Spin–orbit coupling is left out, which can move the gradients at and beside Ta and Sn. In our tests it moved some heavy elements' by next to nothing, and Bi's in Bi₂Se₃ by over half."], "caution": "Some of these results are doubtful; see the notes after them.", "structure": {"cell": {"a": 3.896, "c": 7.789}, "sites": [["Ta", "1a", 0, 0, 0], ["Rh", "1c", 0.5, 0.5, 0], ["Rh", "1d", 0.5, 0.5, 0.5], ["Rh", "4i", 0, 0.5, 0.2418], ["Sn", "1b", 0, 0, 0.5]], "relaxed_in": "r²SCAN", "starting_structure": "a guess, made by putting other elements into another crystal's structure, and relaxing or resizing it with learned potentials"}, "values": {"sites": {"Ta": {"Vzz_1e21_V_per_m2": -1.36, "asymmetry": 0.0, "Vzz_axis": "along c", "isotope": "181Ta", "quadrupole_coupling_size_MHz": 104, "highest_NQR_line_MHz": 22.3}, "Rh1": {"Vzz_1e21_V_per_m2": -4.78, "asymmetry": 0.0}, "Rh2": {"Vzz_1e21_V_per_m2": -2.2, "asymmetry": 0.0}, "Rh3": {"Vzz_1e21_V_per_m2": -3.69, "asymmetry": 0.03}, "Sn": {"Vzz_1e21_V_per_m2": 2.88, "asymmetry": 0.0}}}, "ground_state": {"method": "r²SCAN", "program": "dft", "energy_above_hull_meV_per_atom": 0, "magnetic_order": "none"}, "notes_on_the_results": {"notes": ["By Löwdin's projections, Ta's d orbitals hold 3.80 electrons, and dxy + dx²−y² − (dxz + dyz)/2 − dz² is 0.00, with z along the axis of Vzz. These counts move charge from anions to cations, so they compare only between sites with like neighbours, and to about 0.03 electron. A positive imbalance makes Vzz more positive, but uneven p orbitals, which aren't counted, often outweigh it.", "At Rh1, Rh2, Rh3 and Sn, a coarser mesh of k-points may change the gradient by up to a quarter, or by 0.04 × 10²¹ V/m² where it is small."]}, "run_times": {"this_property": ["r²SCAN single point with electric field gradients (8 atoms, 3,388 k-points): 18 s on 16 vCPUs (AMD EPYC).", "r²SCAN single point with electric field gradients (8 atoms, 1,536 k-points): 26 s on 4 vCPUs (AMD EPYC).", "r²SCAN single point (8 atoms, 810 k-points): 26 s on 4 vCPUs (AMD EPYC).", "Together these used 8.3 vCPU-minutes."]}}